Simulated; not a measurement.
{"formula": "Mn2Fe(PO4)3", "space_group": "C2/c", "property": "relaxed structure and formation energy", "method": {"name": "r²SCAN+U (U = 1.7 eV on Mn and 2.5 eV on Fe)", "program": "dft", "known_error": "On oxides and halides with a U in our tests, it missed measured formation enthalpies by 0.03 eV per atom and volumes by 1% on average. Its competing phases and elements may have used any of our builds. Put on one zero, their energies agreed within 0.13 meV per atom in nine of ten, but about one magnetic run in fifty ended in another state."}, "notes": ["A learned potential took the relaxation's first steps, and DFT finished it. No distortion of lower symmetry was looked for, except any that an order of spins or orbitals brings, so the crystal may be unstable against one.", "The hull is built from a list of measured and predicted phases of these elements, in the same method. Most of those were relaxed by a learned potential and then loosely by DFT, which in a few left the potential's cell as it was.", "The energies of the metals with a U, and of O₂, F₂ and Cl₂, each have a shift that is fitted to measured formation enthalpies.", "A label such as P1 counts that element's sites, in the structure's order.", "The formation energy is relative to Mn's fitted energy, Fe's fitted energy, black P (measured enthalpies usually start from red P or else from white P, which lies higher) and O₂'s fitted energy.", "In our tests on oxides, the gap in r²SCAN with a U missed measured ones by 0.5 eV on average, and was about as often too wide as too narrow.", "r²SCAN+U can choose the wrong magnetic order, or give one to a crystal that really has none.", "With a U, an order of the d orbitals can distort a crystal far more than it really does."], "caution": "Some of these results are doubtful; see the notes after them.", "values": {"formation_energy_eV_per_atom": -2.216, "energy_above_hull_meV_per_atom": 76, "band_gap_eV": 0.9, "gap_is_direct": true, "least_direct_gap_eV": 0.9, "density_g_per_cm3": 3.5, "volume_Å3_per_atom": 11.87, "magnetic_order": "ferrimagnetic", "kind_of_order_is_decided_in_this_method": false, "net_moment_μB_per_formula_unit": 3.0, "dimensions_of_bonding": 3, "is_polar": false, "nearest_neighbours_Å": {"P–O": 1.49, "Mn–O": 1.87, "Fe–O": 1.97}, "neighbours": {"Mn": "6 O (5 at 1.87 to 2.03 and 1 at 2.32 Å) [MnO₆ octahedron, uneven bonds, angles 74 to 104°]", "Fe": "6 O (2 at 1.97, 2 at 2.08 and 2 at 2.19 Å) [FeO₆ octahedron, uneven bonds, angles 72 to 108°]", "P1 and P2": "4 O at 1.49 to 1.58 Å", "O1, O2 and O4": "1 P at 1.49 to 1.51 Å and 1 Mn at 1.87 to 2.03 Å (P–O–Mn 146 to 152°)", "O3": "1 P at 1.55 Å, 1 Fe at 1.97 Å (P–O–Fe 153°) and 1 Mn at 2.32 Å", "O5 and O6": "1 P at 1.57 to 1.58 Å, 1 Mn at 1.97 Å and 1 Fe at 2.08 to 2.19 Å"}, "shortest_distances_of_other_pairs_Å": {"Mn–Fe": 2.93}, "lowest_mixture_of_other_formulas": [{"formula": "MnPO4", "space_group": "P2_1/c", "share_of_atoms": 0.667, "formation_energy_eV_per_atom": -2.34, "structure_is_by_analogy": true}, {"formula": "FePO4", "space_group": "P-1", "share_of_atoms": 0.333, "formation_energy_eV_per_atom": -2.197, "structure_is_from": "the Materials Project"}], "energy_above_that_mixture_meV_per_atom": 76}, "structure": {"cell": {"a": 14.088, "b": 8.511, "c": 8.644, "beta": 124.43}, "sites": [["Mn", "8f", 0.1054, 0.2452, 0.1446], ["Fe", "4c", 0.25, 0.25, 0], ["P", "4e", 0, 0.5367, 0.25], ["P", "8f", 0.1509, 0.1001, 0.5502], ["O", "8f", 0.0365, 0.145, 0.5158], ["O", "8f", 0.0468, 0.4357, 0.1632], ["O", "8f", 0.1001, 0.3543, 0.8938], ["O", "8f", 0.1658, 0.1481, 0.3992], ["O", "8f", 0.1707, 0.0835, 0.0675], ["O", "8f", 0.24, 0.1677, 0.7512]], "relaxed_in": "r²SCAN+U (U = 1.7 eV on Mn and 2.5 eV on Fe)", "before_relaxation": {"source": "a calculated one from the Alexandria database", "space_group": "R-3c", "cell": {"a": 8.684, "c": 20.401}, "sites": [["Mn", "12c", 0, 0, 0.1455], ["Fe", "6b", 0, 0, 0], ["P", "18e", 0.2991, 0, 0.25], ["O", "36f", 0.0079, 0.1759, 0.9284], ["O", "36f", 0.0084, 0.2078, 0.3123]]}}, "notes_on_the_results": {"notes": ["The crystal's relaxation began in space group R-3c with 36 atoms in the primitive cell, and didn't keep that symmetry.", "Through its 6 O, Mn shares a face with 1 Fe, and corners with 6 P. Through its 6 O, Fe shares faces with 2 Mn, and corners with 6 P. Through its 4 O, each P shares corners with 4 Mn and 2 Fe.", "Another structure of this formula, one from the Materials Project in space group Pm, lies 63 meV per atom below the crystal. That structure has a formation energy of −2.279 eV per atom and 11.5 Å³ per atom, and is listed with 72 atoms in its primitive cell. On its own mesh of k-points, that structure's gap is 0.8 eV in r²SCAN+U (a full calculation may find another magnetic order, and a gap that differs by about 1 eV).", "The FePO₄ in the mixture lies 17 meV per atom below a measured form, which is in space group P3_121 (COD 1518115).", "The magnetic order is undecided, since the lowest states are too close to rank with confidence.", "The gap depends on the order: in r²SCAN+U and on the same k-points, another state, with opposed spins and no net moment, has a gap that is 0.19 eV wider.", "Occupations of the d shells' natural orbitals, out of 1 for each spin, with U = 2.5 eV on Fe and 1.7 eV on Mn: Mn, majority 0.99 × 3, 0.98, 0.41 and minority 0.23, 0.14, 0.09, 0.07, 0.06; Fe, majority 1.00, 0.99 × 4 and minority 0.23, 0.19, 0.13, 0.11, 0.05.", "The electrons with a U may settle in several states, and this is the lowest that a search found in this cell. The orbitals with a U have less symmetry than the starting structure, and the atoms were free to follow.", "The band gap is direct, at the zone-boundary point k = (1, 0, 0). Both edges of the gap belong to the majority spin. Here k is in the reciprocal axes of the conventional cell."]}, "run_times": {"relaxation_and_ground_state": ["The learned potential PET-OMat, first guess at the structure, which DFT may not use (36 atoms): 14 s on 4 vCPUs (AMD EPYC).", "r²SCAN+U single point, 6 runs (36 atoms, 3×3×3 k-mesh, spin-polarised): 18 s to 3.8 min each on 4 vCPUs (AMD EPYC), summing to 11 min.", "r²SCAN+U single point, 26 runs (spin-polarised): from 8 s (36 atoms, 16 k-points, light settings) to 61 s (72 atoms, 24 k-points, light settings) on 16 vCPUs, summing to 13 min.", "r²SCAN+U search for the lowest filling of the orbitals, 3 runs (36 atoms, spin-polarised, light settings): from 45 s to 3.5 min (both of those: 9 k-points) on 4 vCPUs (AMD EPYC), summing to 5.6 min.", "r²SCAN+U relaxation, 9 runs (spin-polarised): from 50 s (36 atoms, 48 k-points, 6 steps) to 2.6 min (36 atoms, 108 k-points, 2 steps) on 16 vCPUs, summing to 12 min.", "r²SCAN+U single point with band energies, 3 runs (36 atoms, 108 k-points, spin-polarised): from 38 s (bands at 8 k-points) to 94 s (bands at 117 k-points) on 16 vCPUs (AMD EPYC), summing to 3.1 min.", "Together these used 8.7 vCPU-hours."]}}